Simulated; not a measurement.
{"formula": "K5ThF9", "space_group": "Cmc2_1", "property": "relaxed structure and formation energy", "method": {"name": "r²SCAN", "program": "our DFT code", "known_error": "On oxides and halides in our tests, it missed measured formation enthalpies by 0.07 eV per atom and volumes by 1% on average. Its competing phases and elements may have used one too. Put on one zero, their energies agreed within 0.13 meV per atom in nine of ten, but about one magnetic run in fifty ended in another state."}, "notes": ["A learned potential took the relaxation's first steps, and DFT finished it. No distortion of lower symmetry was looked for, except any that an order of spins or orbitals brings, so the crystal may be unstable against one.", "The values with spin–orbit coupling rest on a further run, with no atom moved. All the others leave it out. In our tests on ThN and ThTe, the coupling raised the formation energy by 0.01 eV per atom in our DFT code, but by 0.06 and 0.03 in VASP.", "The hull is built from a list of measured and predicted phases of these elements, in the same method. Most of those were relaxed by a learned potential and then loosely by DFT, which in a few left the potential's cell as it was.", "In our tests the cohesive energies of Th to Cm missed by up to 1 eV per atom.", "A label such as K1 counts that element's sites, in the structure's order.", "The formation energy is relative to bcc K, fcc Th and F₂ molecules.", "Our list of phases has no other structure of this formula, so none was compared.", "Thorium has no stable isotope, so this crystal is radioactive.", "The gap of a halide in r²SCAN is typically 25 to 35% too narrow, by our tests."], "structure": {"cell": {"a": 7.865, "b": 12.745, "c": 10.553}, "sites": [["K", "4a", 0, 0.0779, 0], ["K", "8b", 0.2406, 0.1398, 0.3432], ["K", "8b", 0.2487, 0.3979, 0.1895], ["Th", "4a", 0, 0.338, 0.5421], ["F", "4a", 0, 0.0204, 0.2503], ["F", "4a", 0, 0.1495, 0.5143], ["F", "4a", 0, 0.2503, 0.7439], ["F", "4a", 0, 0.3021, 0.3279], ["F", "4a", 0, 0.4576, 0.7064], ["F", "8b", 0.1833, 0.4713, 0.4739], ["F", "8b", 0.2246, 0.2222, 0.0609]], "relaxed_in": "r²SCAN", "before_relaxation": {"source": "a measured one from the Crystallography Open Database", "space_group": "Cmc2_1", "cell": {"a": 7.848, "b": 12.84, "c": 10.785}, "sites": [["K", "4a", 0, 0.0769, 0], ["K", "8b", 0.2412, 0.1358, 0.3393], ["K", "8b", 0.2468, 0.3933, 0.1879], ["Th", "4a", 0, 0.3381, 0.5366], ["F", "4a", 0, 0.0167, 0.2485], ["F", "4a", 0, 0.1525, 0.5116], ["F", "4a", 0, 0.2524, 0.7342], ["F", "4a", 0, 0.2967, 0.328], ["F", "4a", 0, 0.4603, 0.692], ["F", "8b", 0.1829, 0.4673, 0.4646], ["F", "8b", 0.2257, 0.2194, 0.0595]]}}, "values": {"formation_energy_eV_per_atom": -3.505, "energy_above_hull_meV_per_atom": 3, "cohesive_energy_eV_per_atom": 4.71, "band_gap_eV": 6.92, "gap_is_direct": false, "least_direct_gap_eV": 6.93, "density_g_per_cm3": 3.76, "volume_Å3_per_atom": 17.63, "magnetic_order": "none", "formation_energy_with_spin_orbit_eV_per_atom": -3.505, "band_gap_with_spin_orbit_eV": 6.91, "least_direct_gap_with_spin_orbit_eV": 6.91, "dimensions_of_bonding": 3, "is_polar": true, "nearest_neighbours_Å": {"Th–F": 2.31, "K–F": 2.58}, "neighbours": {"K1": "8 F (7 at 2.58 to 2.92 and 1 at 3.48 Å)", "K2 and K3": "8 F at 2.60 to 3.19 Å", "Th": "8 F at 2.31 to 2.42 Å [ThF₈ triangular dodecahedron]", "F1": "6 K at 2.60 to 2.92 Å", "F2": "1 Th at 2.42 Å and 5 K (2 at 2.62, 2 at 2.77 and 1 at 2.90 Å)", "F3": "1 Th at 2.41 Å and 5 K (2 at 2.69, 2 at 2.79 and 1 at 3.48 Å)", "F4 and F5": "1 Th at 2.31 Å and 4 K at 2.69 to 2.81 Å", "F6 and F7": "1 Th at 2.31 to 2.34 Å and 4 K at 2.58 to 3.19 Å"}, "shortest_distances_of_other_pairs_Å": {"K–K": 3.48, "K–Th": 3.79}, "lowest_mixture_of_other_formulas": [{"formula": "K2ThF6", "space_group": "P-62m", "share_of_atoms": 0.6, "formation_energy_eV_per_atom": -3.894, "structure_is_from": "the Materials Project"}, {"formula": "KF", "space_group": "Fm-3m", "share_of_atoms": 0.4, "formation_energy_eV_per_atom": -2.929, "structure_is_from": "the Materials Project"}], "energy_above_that_mixture_meV_per_atom": 3}, "measured": ["Measured at an unlisted temperature: a = 7.848 Å, b = 12.840 Å and c = 10.785 Å (Ryan and Penneman, Acta Crystallographica B 27, 829, 1971; COD 2106427). The relaxed volume is 2.7% smaller. In the measured cell, the relaxed fractional coordinates put every atom within 0.12 Å of its measured place.", "Measured: density 3.66 g/cm³ (single crystal, calculated from X-ray cell, X-ray diffraction).", "Measured: volume 18.11 Å³/atom (diffraction)."], "notes_on_the_results": {"notes": ["The relaxed crystal is itself among the listed phases, one from the Materials Project, and the Materials Project or the COD lists a sample in its space group.", "No moments survive from a start with parallel spins.", "The band gap is indirect, from the zone-boundary point k = (0, 1, 0) to Γ. The least direct gap lies at Γ. Here k is in the reciprocal axes of the conventional cell."]}, "run_times": {"relaxation_and_ground_state": ["Our DFT code, r²SCAN single point, 2 runs (30 atoms): 19 s (3×3×3 k-mesh, spin-polarised) and 22 s (96 k-points) on 16 vCPUs (AMD EPYC).", "Our DFT code, r²SCAN single point (30 atoms, 16 k-points): 21 s on 4 vCPUs (AMD EPYC).", "Our DFT code, r²SCAN relaxation (30 atoms, 3×3×3 k-mesh, 4 steps): 14 s on 16 vCPUs (AMD EPYC).", "Our DFT code, r²SCAN single point with band energies, 2 runs (30 atoms, 3×3×3 k-mesh): 17 s (bands at 8 k-points) and 37 s (bands at 39 k-points) on 16 vCPUs (AMD EPYC).", "Our DFT code, r²SCAN+SOC single point with band energies (30 atoms, 16 k-points, bands at 11 k-points): 40 s on 16 vCPUs (AMD EPYC).", "Together these used 41 vCPU-minutes."]}}